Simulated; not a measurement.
{"formula": "KUGeO5", "space_group": "C2/c", "property": "effective masses", "method": {"name": "r²SCAN+U without spin–orbit coupling or phonons, as the bare bands' conductivity masses, averaged over each edge's carriers at 300 K", "program": "The DFT code and BoltzTraP2 26.3.1"}, "notes": ["A carrier's mass is the harmonic mean over directions.", "The distance to the next band is the least at one k-point, among the states within 0.1 eV of the edge.", "The moments are held in their order, which a real crystal may have lost at 300 K. Another order, even of nearly the same energy, can halve or double a heavy mass.", "Values are capped at 50 mₑ. A heavier mass is only rough, and the interpolation's noise can make it far too light.", "These masses can depend strongly on the U, and with the same U two codes differed by a quarter in one of our tests. Real carriers in such a crystal may hop as small polarons, which are left out.", "In reality an actinide's 5f bands are much changed by spin–orbit coupling and by correlation, which are left out, so the figures for any edge that is made of them are only a rough guide.", "Coordinates of k are in the reciprocal axes of the conventional cell.", "The remaining notes are on the crystal's structure and ground state.", "The ground state's moments on uranium are the spins alone, without the orbital moments that spin–orbit coupling brings. The real moments on uranium, and their order, may be quite different, or they may vanish.", "In our tests on UO₂, CeO₂ and CeF₃, the gap in r²SCAN+U was about 1 to 3 eV too narrow (against the measured gaps in Chen and Kaltsoyannis, J. Phys. Chem. C 126, 11426, 2022; Lukens et al., Chemical Science, 2023; and Itoh et al., Journal of Luminescence, 2009).", "With spin–orbit coupling a gap in r²SCAN+U is usually too narrow, so it needn't be nearer the real one than the gap without.", "r²SCAN+U can choose the wrong magnetic order, or give one to a crystal that really has none."], "caution": "Some of these results are doubtful; see the notes after them.", "values": {"electron_mass_mₑ": 3.5, "electron_masses_by_direction_mₑ": {"along b": 2.3, "at 13° from a": 3.5, "at 13° from the normal to the ab plane": 7.5}, "electron_density_of_states_mass_mₑ": 5.7, "effective_density_of_conduction_states_at_300_K_per_cm3": 3.4e+20, "conduction_bottom_at": "zone-boundary point k = (0, 1, 0)", "distance_to_the_next_conduction_band_of_its_spin_eV": 0.05, "hole_mass_mₑ": "over 50", "hole_masses_by_direction_mₑ": {"along b": "over 50", "at 12° from c": "over 50", "at 12° from the normal to the bc plane": "over 50"}, "hole_density_of_states_mass_mₑ": 39, "effective_density_of_valence_states_at_300_K_per_cm3": 6.2e+21, "valence_top_at": "Γ", "distance_to_the_next_valence_band_of_its_spin_eV": 1.08}, "structure": {"cell": {"a": 7.327, "b": 9.648, "c": 7.947, "beta": 114.98}, "sites": [["K", "4e", 0, 0.3342, 0.25], ["U", "4a", 0, 0, 0], ["Ge", "4e", 0, 0.6861, 0.25], ["O", "4e", 0, 0.0663, 0.25], ["O", "8f", 0.089, 0.2079, 0.6196], ["O", "8f", 0.1913, 0.4249, 0.898]], "relaxed_in": "r²SCAN+U (U = 1 eV on uranium)", "starting_structure": "a calculated one from the Alexandria database"}, "ground_state": {"method": "r²SCAN+U", "program": "dft", "energy_above_hull_meV_per_atom": 5, "magnetic_order": "antiferromagnetic"}, "notes_on_the_results": {"notes": ["The valence band comes within 0.02 eV of its top at the zone-boundary point k = (0, 1, 0) too.", "Holes, whose edge lies at Γ: 1400 mₑ along b, 1900 at 12° from c and 2900 at 12° from the normal to the bc plane, with a harmonic mean of 1900. Their band comes within 0.02 eV of that edge at the zone-boundary point k = (0, 1, 0), where the gap counts as direct. Their density-of-states mass, with all bands and valleys, is 39.4 mₑ. At the edge's own wavevector, the next band of its spin lies 1.15 eV lower. Among the states within 0.1 eV of the edge, that vertical distance falls to about 1.08 eV.", "HSE06 puts the conduction bottom at Γ, so the electrons' masses may differ from these."], "on_the_method": {"known_error": "We have no test on magnets or on bands as narrow as its electrons' and holes', whose masses depend strongly on the functional and the U, and whose real carriers often hop as small polarons."}}, "run_times": {"this_property": ["r²SCAN+U single point with band energies, 6 runs (16 atoms, 180 k-points, spin-polarised): from 42 s (bands at 123 k-points) to 85 s (bands at 1 k-point) on 16 vCPUs, summing to 6.8 min.", "BoltzTraP2, band interpolation and Boltzmann transport (16 atoms, 14 bands, 592 irreducible k-points): 11 s on 4 vCPUs (AMD EPYC).", "Together these used 1.8 vCPU-hours."]}}